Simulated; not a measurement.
{"formula": "Cu2MgSiS4", "space_group": "Pmn2_1", "property": "relaxed structure and ground state", "method": {"name": "PBE+D3", "program": "dft", "in_general": "The crystal is relaxed with density functional theory in a plane-wave PAW code, using PBE+D3, with spin. That is PBE, a GGA functional, with the D3(BJ) correction for dispersion forces. DFT starts from a learned potential's guess (PET-MAD or PET-OMat) where that lies near the starting structure, and from the starting structure too where the guess goes far. A few collinear magnetic orders are tried wherever a moment survives, and the relaxation keeps the starting symmetry unless such an order lowers it. All this is at 0 K, for perfectly ordered crystals, without zero-point energy, spin–orbit coupling or a Hubbard U."}, "structure": {"cell": {"a": 7.499, "b": 6.358, "c": 6.144}, "sites": [["Cu", "4b", 0.2478, 0.1781, 0], ["Mg", "2a", 0, 0.3441, 0.4886], ["Si", "2a", 0, 0.678, 0.9905], ["S", "2a", 0, 0.3566, 0.8867], ["S", "2a", 0, 0.696, 0.339], ["S", "4b", 0.2299, 0.8394, 0.8678]], "relaxed_in": "PBE+D3", "starting_structure": "a measured one from the Crystallography Open Database", "before_relaxation": {"space_group": "Pmn2_1", "cell": {"a": 7.563, "b": 6.448, "c": 6.179}, "sites": [["Cu", "4b", 0.2474, 0.1775, 0], ["Mg", "2a", 0, 0.3456, 0.4927], ["Si", "2a", 0, 0.6773, 0.9934], ["S", "2a", 0, 0.3632, 0.8857], ["S", "2a", 0, 0.6917, 0.3361], ["S", "4b", 0.2286, 0.8357, 0.8725]]}}, "values": {"volume_Å3_per_atom": 18.31, "density_g_per_cm3": 3.49, "formation_energy_eV_per_atom": -0.73, "band_gap_eV": 1.83, "least_direct_gap_eV": 1.83, "magnetic_order": "none"}, "measured": ["Measured at an unlisted temperature: a = 7.563 Å, b = 6.448 Å and c = 6.179 Å (Liu et al., Journal of Solid State Chemistry, 2013; COD 1562593). The relaxed volume is 2.8% smaller. In the measured cell, the relaxed fractional coordinates put every atom within 0.05 Å of its measured place."], "notes_on_the_results": {"notes": ["Relaxed Cu₂MgSiS₄: space group Pmn2_1, 16 atoms in the primitive cell, 18.31 Å³ per atom, 3.49 g/cm³", "Neighbours: Cu has 4 S at 2.27 to 2.31 Å [CuS₄ tetrahedron, angles 103 to 113°]. Mg has 4 S (1 at 2.42 and 3 at 2.45 Å) [MgS₄ tetrahedron]. Si has 4 S at 2.14 Å [SiS₄ tetrahedron]. S1 has 1 Si at 2.14 Å, 2 Cu at 2.29 Å and 1 Mg at 2.45 Å. S2 has 1 Si at 2.14 Å, 2 Cu at 2.28 Å and 1 Mg at 2.42 Å. S3 has 1 Si at 2.14 Å, 2 Cu at 2.27 and 2.31 Å and 1 Mg at 2.45 Å. The shortest Cu–Mg distance is 3.58 Å, Cu–Si 3.67 Å, Cu–Cu 3.72 Å and Mg–Si 3.72 Å.", "Formation energy: −0.730 eV per atom, from fcc Cu (space group Fm-3m), hcp Mg (space group P6_3/mmc), Si (space group Fd-3m) and orthorhombic S₈ (space group Fddd).", "Magnetism: no moments survive from a start with parallel spins.", "Band gap (PBE+D3): 1.83 eV, direct, at Γ."]}, "run_times": {"this_calculation": ["PBE+D3 single point, 2 runs (16 atoms): 16 s (150 k-points) and 27 s (36 k-points, spin-polarised) on 4 vCPUs (AMD EPYC).", "PBE+D3 relaxation (16 atoms, 36 k-points, 5 steps): 13 s on 4 vCPUs (AMD EPYC).", "PBE+D3 single point with band energies, 2 runs (16 atoms, 36 k-points): 7 s (bands at 4 k-points) and 19 s (bands at 72 k-points) on 4 vCPUs (AMD EPYC).", "s-dftd3, D3 dispersion energies at several volumes (16 atoms): 2 s on 4 vCPUs (AMD EPYC).", "Together these used 5.6 vCPU-minutes."]}}